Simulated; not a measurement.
{"formula": "BiZnO3", "space_group": "R3", "property": "lattice thermal conductivity", "of": {"temperature_K": 300}, "method": {"name": "the phonons' Boltzmann equation with three-phonon, four-phonon and isotope scattering, and wave-like tunnelling between branches, on forces from r²SCAN", "program": "The DFT code, phono3py 4.13 and FourPhonon 1.3, with our own scripts for the force constants", "known_error": "In our test of r²SCAN near 300 K on 7 crystals with such strongly damped phonons, it was typically a factor of 1.4 from the measured value, and mostly too low."}, "notes": ["The crystal is taken as perfectly ordered, and any mixing of its elements on one kind of site, as in a solid solution, would usually lower the conductivity, and greatly if their masses differ widely.", "The conductivity is a mean over directions, for the perfect lattice as it is at 0 K, whether or not that survives to this temperature.", "The force constants were fitted to the forces in 142 randomly displaced supercells, with Born charges found by perturbation theory with r²SCAN.", "The strongest bonds set the cubic forces' share, which says little of a loosely held atom.", "The carriers' medians are weighted by the heat that each mode carries, and that of the free path needn't be the product of the other two. These medians follow whichever modes still carry the heat, so more scattering can raise them.", "Branches are counted from the lowest at each wavevector.", "The phonons' mesh has 1,089 wavevectors, and a listed mode's share of the heat is that of all its equivalent wavevectors together. The modes nearest Γ also stand for the longer waves that the mesh misses, so their shares, and those of the lowest frequencies, depend on the mesh.", "Tunnelling between branches is in the conductivity, and is left out of the shares of the heat and of the medians.", "The grains' walls are taken to scatter every phonon. The values by axis within one grain have the bulk crystal's tunnelling.", "An element's sites are numbered in the order in which the structure lists them.", "Wavevectors q are in the reciprocal axes of the conventional cell.", "The vibrations are calculated without spin–orbit coupling, which can shift them with such heavy atoms.", "The remaining notes are on the crystal's structure and ground state.", "The gap of an oxide of Zn, Cd, In or tetravalent Sn in r²SCAN is often half the real one."], "caution": "Some of these results are doubtful; see the notes after them.", "values": {"conductivity_W_per_m_K": 2.0, "conductivity_by_axis_W_per_m_K": {"a": 2.0, "b": 2.0, "c": 1.9}, "isotopically_pure_conductivity_W_per_m_K": 2.0, "conductivity_in_100_nm_grains_W_per_m_K": 1.6, "conductivity_by_axis_within_one_100_nm_grain_W_per_m_K": {"a": 1.7, "b": 1.7, "c": 1.4}, "frequency_below_which_heat_is_carried_in_100_nm_grains_cm-1": {"50%": 45, "90%": 206}, "percent_of_heat_by_the_lowest_three_branches_in_100_nm_grains": 78, "lattice_thermal_diffusivity_mm2_per_s": 0.72, "isochoric_heat_capacity_MJ_per_m3_K": 2.76, "heat_carriers": {"median_free_path_nm": 23, "median_speed_km_per_s": 2.4, "median_lifetime_ps": 7.4, "percent_of_heat_capacity_that_carries_half_the_heat": 0.35}, "frequency_below_which_heat_is_carried_cm-1": {"50%": 36, "90%": 137}, "percent_of_heat_by_frequency_cm-1": {"0 to 50": 69, "50 to 100": 17, "100 to 150": 5, "150 to 200": 2, "200 to 250": 2, "250 to 300": 2, "over 300": 3}, "percent_of_heat_by_branch": {"1": 18, "2": 39, "3": 28, "4": 2, "5": 1, "6": 1, "7 to 30": 12}, "modes_that_carry_the_most_heat": [{"branch": 2, "at": "q = (1/11, 0, 0)", "equivalent_wavevectors": 6, "frequency_cm-1": 16, "speed_km_per_s": 2.6, "lifetime_ps": 67, "percent_of_heat": 9.2}, {"branch": 3, "at": "q = (0, 0, 1/3)", "equivalent_wavevectors": 2, "frequency_cm-1": 36, "speed_km_per_s": 4.4, "lifetime_ps": 40, "percent_of_heat": 7.5}, {"branch": 3, "at": "q = (1/11, 0, 0)", "equivalent_wavevectors": 6, "frequency_cm-1": 31, "speed_km_per_s": 4.8, "lifetime_ps": 15, "percent_of_heat": 6.7}, {"branch": 2, "at": "q = (1/11, 0, 1/3)", "equivalent_wavevectors": 6, "frequency_cm-1": 26, "speed_km_per_s": 2.5, "lifetime_ps": 37, "percent_of_heat": 4.8}, {"branch": 2, "at": "q = (0, 1/11, 1/3)", "equivalent_wavevectors": 6, "frequency_cm-1": 26, "speed_km_per_s": 2.5, "lifetime_ps": 31, "percent_of_heat": 4.1}, {"branch": 3, "at": "q = (0, 1/11, 1/3)", "equivalent_wavevectors": 6, "frequency_cm-1": 44, "speed_km_per_s": 4.0, "lifetime_ps": 7.5, "percent_of_heat": 2.6}, {"branch": 3, "at": "q = (1/11, 0, 1/3)", "equivalent_wavevectors": 6, "frequency_cm-1": 45, "speed_km_per_s": 4.1, "lifetime_ps": 6.6, "percent_of_heat": 2.4}, {"branch": 1, "at": "q = (0, 1/11, 1/3)", "equivalent_wavevectors": 6, "frequency_cm-1": 20, "speed_km_per_s": 3.2, "lifetime_ps": 8.8, "percent_of_heat": 1.9}], "heat_capacity_weighted_anharmonic_linewidth_percent_of_frequency": 6.9, "cubic_forces_at_classical_thermal_displacements_percent_of_harmonic": 17, "four_phonon_percent_of_heat_carrying_phonons_scattering": 12, "tunnelling_percent_of_conductivity": 28}, "structure": {"cell": {"a": 5.568, "c": 14.167}, "sites": [["Bi", "3a", 0, 0, 0], ["Bi", "3a", 0, 0, 0.2759], ["Zn", "3a", 0, 0, 0.4895], ["Zn", "3a", 0, 0, 0.771], ["O", "9b", 0.0138, 0.3126, 0.8756], ["O", "9b", 0.0292, 0.6181, 0.0458]], "relaxed_in": "r²SCAN", "starting_structure": "a calculated one from the Alexandria database"}, "ground_state": {"method": "r²SCAN", "program": "dft", "energy_above_hull_meV_per_atom": 116, "magnetic_order": "none"}, "notes_on_the_results": {"notes": ["The conductivity would be 10% higher without four-phonon scattering, and unchanged in the relaxation-time approximation.", "Our own correction for the longest sound waves, which phono3py's mesh samples poorly, gives 13% of the conductivity.", "Tunnelling isn't calculated again for the mean values without four-phonon scattering, with one isotope of each element and in grains, but is held at 0.55 W/(m K).", "By the fitted force constants, the lowest optical mode at Γ is 92 cm⁻¹, moving the atoms mostly along c, with 82% of its kinetic energy on Bi (52% on Bi1 and 30% on Bi2) and 14% on Zn; and the lowest mode of the waves that double the cell, at q = (0, 0, 3/2), is 43 cm⁻¹, moving the atoms mostly perpendicular to c, with 82% of its kinetic energy on Bi (49% on Bi1 and 32% on Bi2) and 10% on O.", "At 300 K its phonons are strongly damped. Heat then also shifts their frequencies, which is left out, and can change the value by a third or more.", "A separate calculation of its harmonic spectrum, by frozen waves, found no imaginary mode at its own wavevectors.", "The remaining notes are on the crystal's structure and ground state.", "Another structure of this formula, one from the Materials Project in space group P2_1/c, lies 21 meV per atom below the crystal."]}, "run_times": {"this_property": ["Drawing of randomly displaced supercells: 2 s on 4 vCPUs (Intel Xeon).", "r²SCAN single point, 92 runs: from 8 s (30 atoms, 12 k-points) to 54 s (50 atoms, 3×3×3 k-mesh) on 4 vCPUs, summing to 30 min.", "r²SCAN single point, 54 runs (50 atoms): from 6 s (9 k-points) to 28 s (12 k-points) on 16 vCPUs (AMD EPYC), summing to 11 min.", "r²SCAN DFPT permittivity and Born charges with their ground state (10 atoms, 6×6×6 k-mesh, further k-points of its own for the field's response): 13 s on 16 vCPUs (AMD EPYC).", "phono3py and FourPhonon, phonon Boltzmann transport with three-phonon scattering and randomly sampled four-phonon processes, after a fit of force constants to given forces (10 atoms, 1,089 three-phonon q-points): 3.9 min on 16 vCPUs (Intel Xeon).", "Together these used 6.1 vCPU-hours."]}}